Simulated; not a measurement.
{"formula": "BaF2", "space_group": "Fm-3m", "property": "relaxed structure and ground state", "method": {"name": "PBEsol", "program": "dft", "in_general": "The crystal is relaxed with density functional theory in a plane-wave PAW code, using PBEsol, a GGA functional, with spin. DFT starts from a learned potential's guess (PET-MAD or PET-OMat) where that lies near the starting structure, and from the starting structure too where the guess goes far. A few collinear magnetic orders are tried wherever a moment survives, and the relaxation keeps the starting symmetry unless such an order lowers it. All this is at 0 K, for perfectly ordered crystals, without zero-point energy, spin–orbit coupling, a Hubbard U or long-range dispersion forces."}, "structure": {"cell": {"a": 6.137}, "sites": [["Ba", "4a", 0, 0, 0], ["F", "8c", 0.25, 0.25, 0.25]], "relaxed_in": "PBEsol", "starting_structure": "a measured one from the Crystallography Open Database", "before_relaxation": {"space_group": "Fm-3m", "cell": {"a": 6.2}, "sites": [["Ba", "4a", 0, 0, 0], ["F", "8c", 0.25, 0.25, 0.25]]}}, "values": {"volume_Å3_per_atom": 19.27, "density_g_per_cm3": 5.04, "formation_energy_eV_per_atom": -3.906, "band_gap_eV": 6.83, "least_direct_gap_eV": 6.95, "magnetic_order": "none"}, "measured": ["Measured at an unlisted temperature: a = 6.200 Å (Wyckoff, Crystal Structures, volume 1, 1963; COD 9009004). The relaxed volume is 3.0% smaller."], "notes_on_the_results": {"notes": ["Relaxed BaF₂: space group Fm-3m, 3 atoms in the primitive cell, 19.27 Å³ per atom, 5.04 g/cm³", "Neighbours: Ba has 8 F at 2.66 Å [BaF₈ cube]. F has 4 Ba at 2.66 Å.", "Formation energy: −3.906 eV per atom, from bcc Ba (space group Im-3m) and F₂ molecules.", "Magnetism: no moments survive from a start with parallel spins.", "Band gap (PBEsol): 6.83 eV, indirect, from a point near k = (0.46, 0.46, 0) to Γ. The least direct gap is 6.95 eV, at Γ. Here k is in the reciprocal axes of the conventional cell."]}, "run_times": {"this_calculation": ["PBEsol single point, 2 runs (3 atoms): 1 s (9×9×9 k-mesh) and 5 s (6×6×6 k-mesh, spin-polarised) on 4 vCPUs.", "PBEsol relaxation (3 atoms, 6×6×6 k-mesh, 5 steps): 2 s on 4 vCPUs (Intel Xeon).", "PBEsol single point with band energies, 2 runs (3 atoms, 6×6×6 k-mesh): 1 s (bands at 46 k-points) and 1 s (bands at 11 k-points) on 4 vCPUs (AMD EPYC).", "Together these used 40 vCPU-seconds."]}}